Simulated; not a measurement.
{"material": "amorphous Ge₃₇In₂₀Se₄₃", "family": "selector and phase-change alloys", "design": {"base": "Se", "second": "In", "second_percent": 20, "third": "Ge", "third_percent": 37, "fourth": null, "fourth_percent": 0}, "nominal_atomic_percent": {"Ge": 37.0, "In": 20.0, "Se": 43.0}, "method": "A learned potential (a NEP) cooled 6 melts of about 100 atoms (starting temperature 1200 K) at 0.7 K/ps, under 0.3 GPa, and another, PET-MAD, annealed them. r²SCAN+rVV10 then relaxed each glass's atoms and volume at 0 K. The melts were cooled under a load, which was chosen to bring six trial glasses near their measured densities. So fast a quench leaves more disorder than a real glass has, and the composition may really crystallise or unmix. The cells were relaxed in r²SCAN+rVV10 at one k-point, without spin, first by VASP and then more tightly by our DFT code, which moved a cell's atoms by up to 0.65 Å. The density, the neighbours, the spectrum and HSE06's levels are our DFT code's, of the cells as it left them. The moduli, the formation energy and any dielectric constant are VASP's, of the cells as VASP had left them. A cell counts as relaxed if no force is over 0.15 eV/Å. A learned potential proposes how the ions follow a strain or a field, and directions in which it slides are pinned. That can leave one cell's modulus a fifth too high. The moduli are Voigt's averages, an upper bound. Neighbours are counted within 0.4 Å of the sum of their covalent radii but not across four-membered rings, and their means are over the atoms. The mean bond length averages each kind of bond's median. The formation energy is from the elements' crystals and molecules, whose runs had their own cutoff and k-meshes, with no correction. The electrons' responses are plain r²SCAN's. The spectrum is our DFT code's, of independent electrons on a 2×2×2 mesh, with the empty bands raised by HSE06's shift. Tauc's line is fitted where α is 100,000 to 400,000 per cm. The index is at 1550 nm, from that spectrum alone. The index leaves out the defects' absorption, below the Tauc gap or under 0.25 eV in r²SCAN. A nearly gapless cell's index can be a fifth from the others'. In plain r²SCAN the mean gap of the cells is 0.53 eV at Γ, but 0.30 eV on the spectrum's mesh, so a gap at Γ can overstate a cell's band gap.", "check_against_measurements": {"summary": "Against measurements on chalcogenide films and glasses, this method's mean error, and its root-mean-square error in a change, were: density 3% low and 4% (32 cases, and 1 with no value); Young's modulus 14% low and 20% (32 cases); index 7% high and 11% (18 cases); dielectric constant κ 4% high and 24% (8 cases, and 2 with no value); Tauc gap 22% low and 29% (27 cases). Over amorphous materials of all sorts, they were 1% high and 2% for 50 bond lengths, and 1% high and 13% for 53 coordination numbers. Between like materials the Tauc gap did no better than predicting no change. There were too few cases to judge dielectric constant κ. No formation energy or thermal conductivity was compared. The check didn't have our DFT code's relaxation, spectra and levels, so the errors with those are untested.", "properties": {"density": {"bar": "met", "least_change_taken_as_resolved": "10%"}, "Young's modulus": {"bar": "missed, with an error in a change of 20%, against a bar of 13% and 44% for predicting no change", "least_change_taken_as_resolved": "22%"}, "refractive index": {"bar": "missed, with an error in a change of 11%, against a bar of 3.5% and 22% for predicting no change", "least_change_taken_as_resolved": "13%"}, "mean bond length": {"bar": "missed, with an error in a change of 2.7% among films, against a bar of 2% and 22% for predicting no change", "least_change_taken_as_resolved": "4%"}, "mean coordination number": {"bar": "missed, with an error in a change of 13% (15% among films), against a bar of 10% and 69% for predicting no change", "least_change_taken_as_resolved": "17%"}}, "failed": {"Tauc gap, between like materials": "an error in a change of 29%, against a bar of 9% and 24% for predicting no change"}}, "density_g_per_cm3": {"mean": 5.319, "standard_error": 0.022, "cells": 6}, "youngs_modulus_gpa": null, "refractive_index": null, "static_dielectric_constant": {"mean": 23.748, "standard_error": 0.418, "cells": 2}, "tauc_gap_ev": {"mean": 0.506, "standard_error": 0.041, "cells": 6}, "mean_coordination": {"mean": 3.357, "standard_error": 0.033, "cells": 6}, "mean_bond_length_angstrom": {"mean": 2.586, "standard_error": 0.008, "cells": 6}, "formation_energy_ev_per_atom": {"mean": -0.231, "standard_error": 0.003, "cells": 6}, "reuss_lower_bound_on_youngs_modulus_gpa": null, "neighbours": {"Ge": {"Ge": {"number": 1.991, "median_distance_angstrom": 2.503}, "In": {"number": 0.302, "median_distance_angstrom": 2.706}, "Se": {"number": 1.536, "median_distance_angstrom": 2.458}}, "In": {"Ge": {"number": 0.558, "median_distance_angstrom": 2.706}, "In": {"number": 0.183, "median_distance_angstrom": 2.909}, "Se": {"number": 3.058, "median_distance_angstrom": 2.725}}, "Se": {"Ge": {"number": 1.322, "median_distance_angstrom": 2.458}, "In": {"number": 1.422, "median_distance_angstrom": 2.725}}}, "spectrum": {"note": "Near and below the gap it includes the defect states that so fast a quench leaves. There one cell's transition can dominate, and so coarse a mesh can exaggerate it. Points that those lowest transitions dominate are left out.", "photon_energy_ev": [1.0, 1.5, 2.0, 2.5, 3.0, 3.5], "epsilon_2": [5.933, 7.721, 9.148, 10.288, 11.218, 11.982]}, "each_cells_hse06_gap_between_levels_at_gamma_ev": [0.894, 0.623, 0.713, 0.803, 0.696, 0.829], "hse06_shift_of_the_spectrum_ev": 0.278, "each_cells_refractive_index": [4.189, null, 4.152, 3.952, 3.95, 4.052], "notes_on_the_results": {"why_null": "Values of refractive_index and each_cells_refractive_index that aren't known to be sound are left out. Values of youngs_modulus_gpa and reuss_lower_bound_on_youngs_modulus_gpa that aren't known to be sound are left out.", "remarks": ["Cell 2 gave no response to a field. As VASP had left it, its gap in r²SCAN is under 0.25 eV on the spectrum's finer mesh, which is too narrow for a finite field, and its response is left out.", "Cell 3 gave no response to a field. As VASP had left it, its gap in r²SCAN is under 0.25 eV on the spectrum's finer mesh, which is too narrow for a finite field, and its response is left out.", "HSE06's highest filled and lowest empty levels at Γ may be a defect's.", "HSE06's shift is how much further apart it puts the six levels on each side of the gap, on average, than r²SCAN does.", "Tauc's line is fitted to the cells' mean r²SCAN spectrum of independent electrons, raised by HSE06's shift, where α is 100,000 to 400,000 cm⁻¹.", "The cells that have a spectrum have a mean density of 5.319 g/cm³."]}, "run_times": ["melt and quench on a learned NEP in LAMMPS, and an anneal on PET-MAD-S 1.6, 6 runs (100 atoms): 1,132 to 1,195 s each on 4 vCPUs (AMD EPYC).", "r²SCAN+rVV10 relaxation in our DFT code, 6 runs (100 atoms): 97 to 263 s each on 8 vCPUs (AMD EPYC, Intel Xeon).", "r²SCAN optical spectrum and HSE06 levels in our DFT code, 6 runs (100 atoms): 91 to 157 s each on 16 vCPUs (AMD EPYC)."]}